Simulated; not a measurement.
{"formula": "HgCd4Se5", "space_group": "R3m", "property": "surface energy and band edges", "of": {"face": "(0 1 -1 2)", "terminations": ["Cd, with Se at 0.37 Å and Hg at 0.74 Å beneath it as cut", "Se, with Cd at 0.37 Å, Se at 0.74 Å, Cd at 1.11 Å, Se at 1.49 Å, Cd at 1.86 Å, Se at 2.22 Å and Hg at 2.59 Å beneath it as cut"]}, "method": {"name": "r²SCAN+rVV10 on a slab", "program": "dft"}, "notes": ["The cut breaks 6.5 Cd–Se (2.64 Å) and 1.3 Hg–Se (2.66 Å) bonds per nm², for the two new faces together.", "The slab's two sides differ, so its energy and stress are their means, and any pair of numbers is in the order of the terminations.", "The slab is bare and stoichiometric. A learned potential (PET-OMat) chose its cut.", "The values leave out spin–orbit coupling."], "caution": "Some of these results are doubtful; see the notes after them.", "structure": {"cell": {"a": 4.322, "c": 52.879}, "sites": [["Hg", "3a", 0, 0, 0], ["Cd", "3a", 0, 0, 0.1997], ["Cd", "3a", 0, 0, 0.4], ["Cd", "3a", 0, 0, 0.5995], ["Cd", "3a", 0, 0, 0.7999], ["Se", "3a", 0, 0, 0.0503], ["Se", "3a", 0, 0, 0.2497], ["Se", "3a", 0, 0, 0.45], ["Se", "3a", 0, 0, 0.6494], ["Se", "3a", 0, 0, 0.8499]], "relaxed_in": "r²SCAN+rVV10", "starting_structure": "a calculated one from the Alexandria database", "slab": {"atoms": 50, "thickness_A": 18.5, "surface_cell": {"a": 4.32, "b": 17.8, "gamma": 90.0}}}, "values": {"mean_surface_energy_J_per_m2": null, "ionisation_energy_eV": null, "electron_affinity_eV": null}, "ground_state": {"method": "r²SCAN+rVV10", "program": "dft", "energy_above_hull_meV_per_atom": 7, "magnetic_order": "none"}, "notes_on_the_results": {"notes": ["As cut, the slab seems to have an electric field inside, from a polar cut or from charge that passes between its sides, and it wasn't relaxed. Another termination of this face needn't have one. Such a field tilts a slab's levels, and makes its energy depend on its thickness. So its figures are unreliable, and none is given as a value.", "The remaining notes are on the crystal's structure and ground state.", "In r²SCAN+rVV10, a gap as narrow as this crystal's is often half the real one, or less."], "on_the_method": {"known_error": "None applies, since it gives no value."}}, "run_times": {"this_property": ["The learned potential PET-OMat, first guess at the structure, which DFT may not use (10 atoms): 9 s on 4 vCPUs (AMD EPYC).", "The learned potential PET-OMat, screening and relaxations of candidate slabs, 4 runs (at most 128 atoms): from 32 s (1 face) to 4.1 min (14 faces) on 16 vCPUs, summing to 9.1 min.", "r²SCAN+rVV10 relaxation in a fixed cell, 4 runs (6 k-points, cell with vacuum): from 69 s (50 atoms, 4 steps) to 3.3 min (80 atoms, 7 steps) on 16 vCPUs (AMD EPYC), summing to 8.1 min.", "r²SCAN+rVV10 single point, 20 runs: from 14 s (10 atoms, 112 k-points) to 10 min (100 atoms, 28 k-points, cell with vacuum) on 16 vCPUs (AMD EPYC), summing to 42 min.", "r²SCAN+rVV10 single point, 3 runs (10 atoms): from 27 s (128 k-points) to 41 s (140 k-points) on 4 vCPUs (AMD EPYC), summing to 1.7 min.", "r²SCAN+rVV10 single point with band energies, 2 runs (80 atoms, cell with vacuum): 5.2 min (8 k-points, bands at 17 k-points) and 5.3 min (7 k-points, bands at 15 k-points) on 16 vCPUs (AMD EPYC).", "r²SCAN+rVV10 single point with band energies, 2 runs (10 atoms, bands at 1 k-point): 14 s (64 k-points) and 15 s (100 k-points) on 4 vCPUs (AMD EPYC).", "HSE06 single point (10 atoms, 64 k-points): 31 s on 16 vCPUs (AMD EPYC).", "HSE06 single point, 2 runs (50 atoms, cell with vacuum): 4.2 min (3 k-points) and 5.3 min (4 k-points) on 16 vCPUs (AMD EPYC).", "Together these used 21 vCPU-hours.", "These runs were for 6 cuts of its faces together."]}}